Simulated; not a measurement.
{"formula": "Y4NS3", "space_group": "I4/mmm", "property": "electric field gradients and quadrupole couplings", "method": {"name": "r²SCAN", "program": "dft", "known_error": "In our tests on 74 crystals, 83 quadrupole couplings of various elements lay typically 10% from the measured ones, and within 25% four times in five, though small ones can be far off."}, "notes": ["The gradients are for atoms at rest. Vzz is the tensor's principal value of largest size. A coupling is the size of eQVzz/h, for the isotope's tabulated quadrupole moment Q (Stone, IAEA, INDC(NDS)-0833, 2021). A site's number counts its element's sites in the structure's order."], "structure": {"cell": {"a": 5.409, "c": 10.765}, "sites": [["Y", "4c", 0, 0.5, 0], ["Y", "4e", 0, 0, 0.2182], ["N", "2a", 0, 0, 0], ["S", "2b", 0, 0, 0.5], ["S", "4d", 0, 0.5, 0.25]], "relaxed_in": "r²SCAN", "starting_structure": "a calculated one from the Open Quantum Materials Database"}, "values": {"sites": {"Y1": {"Vzz_1e21_V_per_m2": 1.01, "asymmetry": 0.64}, "Y2": {"Vzz_1e21_V_per_m2": -2.34, "asymmetry": 0.0}, "N": {"Vzz_1e21_V_per_m2": -3.56, "asymmetry": 0.0, "Vzz_axis": "along c (towards a neighbouring Y)", "isotope": "14N", "quadrupole_coupling_size_MHz": 1.76, "highest_NQR_line_MHz": 1.32}, "S1": {"Vzz_1e21_V_per_m2": 2.34, "asymmetry": 0.0, "isotope": "33S", "quadrupole_coupling_size_MHz": 3.93, "highest_NQR_line_MHz": 1.97}, "S2": {"Vzz_1e21_V_per_m2": -0.63, "asymmetry": 0.0, "isotope": "33S", "quadrupole_coupling_size_MHz": 1.06, "highest_NQR_line_MHz": 0.529}}}, "ground_state": {"method": "r²SCAN", "program": "dft", "energy_above_hull_meV_per_atom": 99, "magnetic_order": "none"}, "notes_on_the_results": {"notes": ["By Löwdin's projections, N's p orbital along the axis of Vzz holds 1.47 electrons, and the two across it 1.38 each on average. These counts move charge from anions to cations, so they compare only between sites with like neighbours, and to about 0.03 electron. In our tests an imbalance of under 0.2 electron followed the gradient poorly.", "At Y1, Y2, S1 and S2, a coarser mesh of k-points may change the gradient by up to a quarter, or by 0.04 × 10²¹ V/m² where it is small."]}, "run_times": {"this_property": ["r²SCAN single point with electric field gradients (8 atoms, 15×15×15 k-mesh): 9 s on 16 vCPUs (Intel Xeon).", "r²SCAN single point with electric field gradients (8 atoms, 1,152 k-points): 17 s on 4 vCPUs (Intel Xeon).", "r²SCAN single point (8 atoms, 600 k-points): 17 s on 4 vCPUs (Intel Xeon).", "Together these used 4.7 vCPU-minutes."]}}